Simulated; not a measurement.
{"formula": "Rb3Pd2O6", "space_group": "R-3", "property": "relaxed structure and formation energy", "method": {"name": "r²SCAN", "program": "dft", "known_error": "On oxides and halides in our tests, it missed measured formation enthalpies by 0.07 eV per atom and volumes by 1% on average. Its competing phases and elements may have used any of our builds. Put on one zero, their energies agreed within 0.13 meV per atom in nine of ten, but about one magnetic run in fifty ended in another state."}, "notes": ["A learned potential took the relaxation's first steps, and DFT finished it. No distortion of lower symmetry was looked for, except any that an order of spins or orbitals brings, so the crystal may be unstable against one.", "The hull is built from a list of measured and predicted phases of these elements, in the same method. Most of those were relaxed by a learned potential and then loosely by DFT, which in a few left the potential's cell as it was.", "In our tests the cohesive energies of 22 transition metals missed by 0.4 eV per atom on average, and a compound carries its elements' errors in proportion.", "The states at the Fermi level are averaged over about 0.1 eV.", "A label such as Pd1 counts that element's sites, in the structure's order.", "The formation energy is relative to bcc Rb, fcc Pd (ferromagnetic in r²SCAN, unlike the real metal; the moments lower that metal by about 10 meV per Pd atom) and O₂ molecules.", "Our list of phases has no other structure of this formula, so none was compared.", "Without a U, r²SCAN can turn an insulating oxide or halide with moments into a metal.", "r²SCAN can give a metal moments that are too large, or that the real one lacks, and can choose the wrong order."], "caution": "Some of these results are doubtful; see the notes after them.", "structure": {"cell": {"a": 11.207, "c": 10.803}, "sites": [["Rb", "18f", 0.0246, 0.3947, 0.3419], ["Pd", "3a", 0, 0, 0], ["Pd", "3b", 0, 0, 0.5], ["Pd", "6c", 0, 0, 0.2498], ["O", "18f", 0.0194, 0.1405, 0.3755], ["O", "18f", 0.0269, 0.1431, 0.8749]], "relaxed_in": "r²SCAN", "before_relaxation": {"source": "a guess, made by putting other elements into another crystal's structure, and relaxing or resizing it with learned potentials", "space_group": "R-3", "cell": {"a": 11.242, "c": 10.731}, "sites": [["Rb", "18f", 0.0254, 0.3944, 0.3399], ["Pd", "3a", 0, 0, 0], ["Pd", "3b", 0, 0, 0.5], ["Pd", "6c", 0, 0, 0.2499], ["O", "18f", 0.0199, 0.1411, 0.3758], ["O", "18f", 0.0279, 0.1437, 0.8747]]}}, "values": {"formation_energy_eV_per_atom": -0.997, "energy_above_hull_meV_per_atom": 0, "cohesive_energy_eV_per_atom": 3.5, "band_gap_eV": 0.0, "states_at_fermi_level_per_eV_per_atom": 0.26, "unenhanced_sommerfeld_coefficient_mJ_per_K2_per_mol_of_atoms": 0.6, "density_g_per_cm3": 4.79, "volume_Å3_per_atom": 17.8, "magnetic_order": "ferromagnetic", "kind_of_order_is_decided_in_this_method": false, "net_moment_μB_per_formula_unit": 1.0, "dimensions_of_bonding": 3, "is_polar": false, "nearest_neighbours_Å": {"Pd–O": 2.0, "Rb–O": 2.78}, "neighbours": {"Rb": "6 O at 2.78 to 3.04 Å [1 more O at 3.70 Å]", "Pd1": "6 O at 2.00 Å [PdO₆ octahedron, angles 79 to 101°]", "Pd2": "6 O at 2.00 Å [PdO₆ octahedron, angles 80 to 100°]", "Pd3": "6 O (3 at 2.00 and 3 at 2.01 Å) [PdO₆ octahedron, angles 79 to 102°]", "O1": "2 Pd at 2.00 and 2.01 Å (85° apart) and 3 Rb (1 at 2.84, 1 at 2.87 and 1 at 2.92 Å)", "O2": "2 Pd at 2.00 Å (85° apart) and 3 Rb (1 at 2.78, 1 at 2.81 and 1 at 3.04 Å)"}, "shortest_distances_of_other_pairs_Å": {"Pd–Pd": 2.7, "Rb–Pd": 3.37, "Rb–Rb": 3.72}, "lowest_mixture_of_other_formulas": [{"formula": "Rb3Pd2O4", "space_group": "Cmcm", "share_of_atoms": 0.409, "formation_energy_eV_per_atom": -1.129, "structure_is_by_analogy": true}, {"formula": "Rb2Pd3O7", "space_group": "P-1", "share_of_atoms": 0.364, "formation_energy_eV_per_atom": -0.858, "structure_is_from": "our own calculations"}, {"formula": "RbO2", "space_group": "Immm", "share_of_atoms": 0.227, "formation_energy_eV_per_atom": -0.936, "structure_is_by_analogy": true}], "energy_above_that_mixture_meV_per_atom": -10}, "notes_on_the_results": {"notes": ["Through its 6 O, each Pd shares faces with 2 Pd. That count leaves out Rb.", "The relaxed crystal is itself among the listed phases, one built by analogy with a form of K₃Ir₂O₆.", "The magnetic order is undecided, since the lowest states are too close to rank with confidence.", "The Pd ions lie on a symmetry axis and, by a rough count from the net moment, may have their d level partly filled, and no run started from a Jahn–Teller distortion that alternates from ion to ion. So r²SCAN could have missed a gap that needs such a distortion, or an order of the orbitals or charges.", "Any gap is under 0.05 eV. Its Fermi level lies about 0.2 eV below a gap of about 1.9 eV, with 2 holes between them for every 22 atoms."]}, "run_times": {"relaxation_and_ground_state": ["The learned potential PET-MAD, first guess at the structure, which DFT may not use (22 atoms): 15 s on 4 vCPUs (AMD EPYC).", "r²SCAN single point, 2 runs (22 atoms): 7 s (54 k-points, light settings) and 11 s (3×3×3 k-mesh, spin-polarised) on 4 vCPUs (AMD EPYC).", "r²SCAN single point, 15 runs (spin-polarised): from 5 s (22 atoms, 4×4×4 k-mesh, light settings) to 2.1 min (44 atoms, 160 k-points) on 16 vCPUs, summing to 6.9 min.", "r²SCAN relaxation, 2 runs (22 atoms, spin-polarised): 11 s (54 k-points, 5 steps) and 32 s (5×5×5 k-mesh, 2 steps) on 16 vCPUs.", "r²SCAN single point with band energies, 2 runs (22 atoms, 320 k-points, spin-polarised): 38 s (bands at 56 k-points) and 62 s (bands at 111 k-points) on 16 vCPUs.", "Together these used 2.5 vCPU-hours."]}}